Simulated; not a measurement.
{"property": "hyperfine couplings of a paramagnetic defect, as ESR and ENDOR would see them", "host": "crystalline InGaZnO₄, with Ga and Zn ordered in rows", "formula": "InGaZnO4", "defect": "Re on a site of Ga", "symbol": "Re_Ga", "charge": 3, "spin_S": "1/2", "method": "Every coupling is calculated by DFT, and not measured, in the plane-wave PAW program VASP 6.6.1 (a patched build), with the tensors as in Szász, Hornos, Marsman and Gali (Phys. Rev. B 88, 075202). Each is under its method's name: the screened hybrid HSE06; DD-PBE0, an unscreened hybrid with a share of 1/ε∞ = 0.247 of exact exchange (with ε∞ from r²SCAN in our DFT code); the meta-GGA r²SCAN; or the GGA PBEsol. With less exact exchange a trapped carrier tends to spread further. The cell has 168 sites, on r²SCAN's lattice from our DFT code, with the Γ point alone, a cutoff of 405 eV and the PAW files Ga_d_GW, In_d, O, Re_pv and Zn_GW. The starting structure and the spin came from an earlier search over sites, shapes and spins, in r²SCAN and HSE06 in our DFT code. HSE06 relaxed it at that spin, aiming at forces under 0.05 eV/Å. Each method was then made self-consistent at that one structure and spin, from HSE06's orbitals. The contact term includes VASP's perturbative term for the core's polarisation at O and Re, which VASP finds with a GGA's potential in every method. It leaves out the frozen core's polarisation at Ga, In and Zn. No quadrupole coupling is given for Re, as the field gradient there depends too much on the PAW file or on spin–orbit coupling. The calculation is scalar-relativistic, with no spin–orbit coupling, and so has no g shift and no orbital term. It has no vibrations either. Nuclear spins, moments and abundances are from EasySpin's table, after Stone (IAEA INDC(NDS)-0658 and 0650). For Zn the quadrupole moment is from Stone's later table (INDC(NDS)-0833).", "lab_check": "For transition-metal guests' own nuclei, the method missed its check against 28 measured couplings: HSE06's median error in a coupling's size was 39%, with 8 within 30%. DD-PBE0's was 39%, r²SCAN's 51% and PBEsol's 48%. Even the 16 d³ and d⁵ ions of V to Fe, which have little orbital moment, were all too small in size in HSE06, by 30 to 57%. The 5 d⁷ and d⁸ ions of Co, Ni and Cu, whose orbital term is left out, were all too large, by 15 to 216%. For nuclei other than transition-metal guests' own, the method passed its check against 73 measured couplings of 45 centres: HSE06's median error in a coupling's size was 7%, with 65 within 30%. DD-PBE0's was 7%, r²SCAN's 10% and PBEsol's 19%. HSE06's median error in 16 measured quadrupole couplings' sizes was 8%, and 58 of 71 centres had the point group of their source's model. Signs weren't checked, and many of the measured values were read from abstracts or from others' tables. Another 8 measured centres have no finished calculation.", "known_error": "In tests in HSE06 on a few centres, the largest coupling of the atom with the most spin changed by up to 7% in a cell twice as large (5 centres, in SiC, AlN, Si₃N₄ and HfO₂), by up to 3% with a higher cutoff and finer grids (9 centres), and by under 1% when relaxed further (10). In the first two of those tests, weaker couplings changed by up to 11% and 6%. All of those were at the Γ point. For five more centres in smaller cells of InGaZnO₄, In₂O₃ and ZnO, three of them at a mean-value point, the higher cutoff and finer grids changed none by over 4%. In narrower gaps the spin reaches further, and the errors are larger: for Se⁺ in Si, in PBEsol, 512 sites on a mesh changed the nearest Si's coupling by about 20%, and a weaker one by over a factor of two. Each PAW file was tested on a few small radicals or free ions, against all-electron X2C in PySCF in the same functional, with the coupling's operator by our own code. Each isotope below has VASP's error in a for the worst test with s-like spin, and for the worst with pure p or d spin, whose a comes from polarisation alone, where there was such a test. Those errors are percentages of the all-electron HSE06 value, and a positive one lies on the side away from zero. With p or d spin, much of r²SCAN's and PBEsol's difference from HSE06 in a is this error in the core's treatment, so b and the atoms' spins compare the functionals more fairly. The field gradients weren't tested in that way. Quadrupole couplings of B, Zn, Ga, Ge and In may be somewhat off. Searching 47 defects again, with three times the random moves, found a state that was over 0.1 eV lower at 5 of their 154 stable charges (3%), all in oxides.", "definitions": "Couplings are for H = S·A·I, with the state's whole spin S, and include the sign of the isotope's magnetic moment. The isotropic part a is the contact term. The axial part b is half of the dipolar principal value of largest size, so an axial tensor has a + 2b along its axis and a − b across it. At g = 2, 28.0 MHz splits a line by 1 mT. Vzz is the electric field gradient's principal value of largest size, and η is |Vxx − Vyy|/|Vzz|. In the methods other than HSE06, b and Vzz are from the principal values whose axes lie nearest to HSE06's. An atom's spin is the net spin, in electrons, of all the space that is nearer to it than to any other atom, so a vacancy's is shared among its neighbours. The parts by angular momentum are those within its PAW sphere, which misses much of a diffuse orbital and can take in some of a neighbour's. Places are in Å from the defect's middle. They and the axes are in the Cartesian frame of the primitive cell below. A small v is a vacancy.", "notes": ["Spin lies in the d shell of Re. Except in high-spin d⁵ and octahedral d³, the missing orbital term can change its couplings by up to a factor of three, or even their sign.", "No a is given for Re. ", "Re's b may be too large, through its PAW file."], "structure_in_HSE06": {"in_words": "One Re lies on a 5-fold site of Ga, with 5 O at 1.79 to 2.08 Å.", "atoms_as_element_x_y_z_spin": ["Re 0.00 0.00 0.00 0.68", "O 0.11 -1.78 -0.13 0.03", "O -1.49 0.99 -0.14 0.03", "O 1.55 0.91 -0.13 0.12", "O 0.01 0.02 1.87 0.08", "O 0.09 0.05 -2.08 0.02"]}, "spin_on_all_atoms_by_element": {"HSE06": {"Ga": 0.01, "In": 0.01, "O": 0.3, "Re": 0.68, "Zn": 0.0}, "DD-PBE0": {"Ga": 0.01, "In": 0.01, "O": 0.3, "Re": 0.68, "Zn": 0.0}, "r²SCAN": {"Ga": 0.01, "In": 0.01, "O": 0.31, "Re": 0.66, "Zn": 0.0}, "PBEsol": {"Ga": 0.02, "In": 0.02, "O": 0.35, "Re": 0.61, "Zn": 0.01}}, "isotopes": {"¹⁸⁷Re": {"I": "5/2", "γ/2π_MHz/T": 9.817, "Q_barn": 2.07, "natural_abundance_percent": 62.6, "tests_on_radicals": {"with pure d spin": {"all_electron_a_in_HSE06_MHz": -1908, "VASP's_error_percent": {"HSE06": -3, "r²SCAN": 2, "PBEsol": 18}}}}, "⁶⁹Ga": {"I": "3/2", "γ/2π_MHz/T": 10.248, "Q_barn": 0.171, "natural_abundance_percent": 60.108, "tests_on_radicals": {"with s-like spin": {"all_electron_a_in_HSE06_MHz": 1783, "VASP's_error_percent": {"HSE06": -1, "r²SCAN": -3, "PBEsol": 0}}, "with pure p spin": {"all_electron_a_in_HSE06_MHz": -310, "VASP's_error_percent": {"HSE06": 22, "r²SCAN": 31, "PBEsol": 5}}, "VASP's_error_in_b_in_HSE06_percent": -2}}, "¹⁷O": {"I": "5/2", "γ/2π_MHz/T": -5.774, "Q_barn": -0.0256, "natural_abundance_percent": 0.038, "tests_on_radicals": {"with s-like spin": {"all_electron_a_in_HSE06_MHz": -275, "VASP's_error_percent": {"HSE06": 3, "r²SCAN": 15, "PBEsol": 6}}, "with pure p spin": {"all_electron_a_in_HSE06_MHz": -58.8, "VASP's_error_percent": {"HSE06": 5, "r²SCAN": 69, "PBEsol": 19}}, "VASP's_error_in_b_in_HSE06_percent": 2}}, "¹¹⁵In": {"I": "9/2", "γ/2π_MHz/T": 9.386, "Q_barn": 0.77, "natural_abundance_percent": 95.71, "tests_on_radicals": {"with s-like spin": {"all_electron_a_in_HSE06_MHz": 3007, "VASP's_error_percent": {"HSE06": -3, "r²SCAN": 0, "PBEsol": 1}}, "with pure p spin": {"all_electron_a_in_HSE06_MHz": -489, "VASP's_error_percent": {"HSE06": -3, "r²SCAN": 2, "PBEsol": -2}}, "VASP's_error_in_b_in_HSE06_percent": 0}}, "⁶⁷Zn": {"I": "5/2", "γ/2π_MHz/T": 2.669, "Q_barn": 0.122, "natural_abundance_percent": 4.1, "tests_on_radicals": {"with s-like spin": {"all_electron_a_in_HSE06_MHz": 577, "VASP's_error_percent": {"HSE06": -2, "r²SCAN": -1, "PBEsol": 0}}, "VASP's_error_in_b_in_HSE06_percent": 3}}}, "about_the_shells": "No symmetry was imposed on the runs. The approximate point group has those of the crystal's operations that keep the nearby atoms within 0.07 Å (0.2 Å in a flexible network, if its bonds match), and the main spins and their couplings within 15%, in HSE06 or on a mesh if one was run. Spins and tensors are averaged over it, since the supercell and its k-point often have less symmetry than the defect. Where they split like nuclei by more than that, the group found is too low. A shell is the nuclei of one element that lie about as far from the defect's middle and whose principal values match within about 5% of the largest, by symmetry or by chance. Its values are their mean, and its place, neighbours and axis are those of one of them. Only the defect's own atoms, those with the most spin and the most strongly coupled are given, and none that lies nearly as close to the defect's image in the next cell. The values are for one frozen structure, whose spin can be gathered on fewer atoms than ESR finds. A real centre that hops or tunnels between like distortions shows their average, and one on another of the host's sites may differ.", "approximate_point_group": "Cs", "shells": [{"nucleus": "¹⁸⁷Re", "count": 1, "role": "the defect's own and the one with the most spin in HSE06", "place_Å": "0.00 0.00 0.00", "neighbours": "5 O at 1.79 to 2.08 Å", "spin_on_each_atom": {"HSE06": 0.681, "DD-PBE0": 0.68, "r²SCAN": 0.663, "PBEsol": 0.606}, "spin_in_its_sphere_in_HSE06": {"s": 0.007, "p": 0.003, "d": 0.697}, "axial_b_MHz": {"HSE06": -228, "DD-PBE0": -228, "r²SCAN": -201, "PBEsol": -207}, "axis_of_b_in_HSE06": "-0.50 0.87 0.00"}, {"nucleus": "⁶⁹Ga", "count": 1, "place_Å": "1.68 0.97 -2.66", "from_the_nearest_atom_with_the_most_spin_Å": 3.29, "neighbours": "4 O at 1.84 to 1.93 Å", "spin_on_each_atom": {"HSE06": 0.008, "DD-PBE0": 0.008, "r²SCAN": 0.01, "PBEsol": 0.014}, "spin_in_its_sphere_in_HSE06": {"s": 0.003, "p": 0.004, "d": 0.001}, "isotropic_a_MHz": {"HSE06": 63.6, "DD-PBE0": 63.6, "r²SCAN": 94.3, "PBEsol": 145}, "axial_b_MHz": {"HSE06": 3.47, "DD-PBE0": 3.48, "r²SCAN": 3.69, "PBEsol": 3.95}, "principal_values_in_HSE06_MHz": [70.6, 60.5, 59.8], "axis_of_b_in_HSE06": "-0.62 -0.36 0.70", "quadrupole_coupling_eQVzz/h_MHz": {"HSE06": 16.1, "DD-PBE0": 16.1, "r²SCAN": 15.2, "PBEsol": 15.4}, "η_in_HSE06": 0.51}, {"nucleus": "¹⁷O", "count": 1, "place_Å": "1.55 0.91 -0.13", "from_the_nearest_atom_with_the_most_spin_Å": 1.81, "neighbours": "1 Re at 1.81 Å and 2 Zn at 2.11 to 2.12 Å", "spin_on_each_atom": {"HSE06": 0.116, "DD-PBE0": 0.116, "r²SCAN": 0.117, "PBEsol": 0.12}, "spin_in_its_sphere_in_HSE06": {"s": 0.002, "p": 0.083}, "isotropic_a_MHz": {"HSE06": -10.0, "DD-PBE0": -9.88, "r²SCAN": -15.9, "PBEsol": -4.05}, "core's_part_of_a_in_HSE06_MHz": 15.3, "axial_b_MHz": {"HSE06": -21.9, "DD-PBE0": -21.9, "r²SCAN": -20.9, "PBEsol": -19.9}, "principal_values_in_HSE06_MHz": [-53.8, 12.7, 11.1], "axis_of_b_in_HSE06": "0.07 0.04 1.00", "quadrupole_coupling_eQVzz/h_MHz": {"HSE06": 6.19, "DD-PBE0": 6.19, "r²SCAN": 6.07, "PBEsol": 5.62}, "η_in_HSE06": 0.48}, {"nucleus": "¹⁷O", "count": 1, "place_Å": "0.01 0.02 1.87", "from_the_nearest_atom_with_the_most_spin_Å": 1.87, "neighbours": "1 Re at 1.87 Å and 3 In at 2.34 to 2.38 Å", "spin_on_each_atom": {"HSE06": 0.082, "DD-PBE0": 0.082, "r²SCAN": 0.084, "PBEsol": 0.086}, "spin_in_its_sphere_in_HSE06": {"s": 0.001, "p": 0.052}, "isotropic_a_MHz": {"HSE06": -4.87, "DD-PBE0": -4.77, "r²SCAN": -10.8, "PBEsol": -1.88}, "core's_part_of_a_in_HSE06_MHz": 9.54, "axial_b_MHz": {"HSE06": -15.6, "DD-PBE0": -15.5, "r²SCAN": -14.6, "PBEsol": -13.4}, "principal_values_in_HSE06_MHz": [-36.0, 12.8, 8.59], "axis_of_b_in_HSE06": "0.86 0.50 -0.06", "quadrupole_coupling_eQVzz/h_MHz": {"HSE06": 2.62, "DD-PBE0": 2.6, "r²SCAN": 2.41, "PBEsol": 2.08}, "η_in_HSE06": 0.36}, {"nucleus": "¹¹⁵In", "count": 1, "place_Å": "1.76 1.02 3.13", "from_the_nearest_atom_with_the_most_spin_Å": 3.74, "neighbours": "6 O at 2.14 to 2.38 Å", "spin_on_each_atom": {"HSE06": 0.005, "DD-PBE0": 0.005, "r²SCAN": 0.006, "PBEsol": 0.007}, "spin_in_its_sphere_in_HSE06": {"s": 0.001, "p": 0.002, "d": 0.002}, "isotropic_a_MHz": {"HSE06": 19.9, "DD-PBE0": 19.7, "r²SCAN": 40.1, "PBEsol": 41.5}, "axial_b_MHz": {"HSE06": 4.0, "DD-PBE0": 4.03, "r²SCAN": 4.35, "PBEsol": 4.95}, "principal_values_in_HSE06_MHz": [27.9, 16.2, 15.6], "axis_of_b_in_HSE06": "0.61 0.35 0.71", "quadrupole_coupling_eQVzz/h_MHz": {"HSE06": 238, "DD-PBE0": 238, "r²SCAN": 226, "PBEsol": 227}, "η_in_HSE06": 0.45}, {"nucleus": "¹⁷O", "count": 2, "place_Å": "0.11 -1.78 -0.13", "from_the_nearest_atom_with_the_most_spin_Å": 1.79, "neighbours": "1 Re at 1.79 Å, 1 Ga at 2.07 Å and 1 Zn at 2.22 Å", "spin_on_each_atom": {"HSE06": 0.027, "DD-PBE0": 0.027, "r²SCAN": 0.028, "PBEsol": 0.032}, "spin_in_its_sphere_in_HSE06": {"p": 0.009}, "isotropic_a_MHz": {"HSE06": -1.97, "DD-PBE0": -2.0, "r²SCAN": -4.83, "PBEsol": -2.41}, "core's_part_of_a_in_HSE06_MHz": 1.96, "axial_b_MHz": {"HSE06": -6.19, "DD-PBE0": -6.19, "r²SCAN": -5.68, "PBEsol": -5.41}, "principal_values_in_HSE06_MHz": [-14.3, 5.26, 3.18], "axis_of_b_in_HSE06": "0.40 0.02 0.92", "quadrupole_coupling_eQVzz/h_MHz": {"HSE06": 3.33, "DD-PBE0": 3.34, "r²SCAN": 3.29, "PBEsol": 3.08}, "η_in_HSE06": 0.89}, {"nucleus": "¹¹⁵In", "count": 2, "place_Å": "0.03 -1.96 3.17", "from_the_nearest_atom_with_the_most_spin_Å": 3.72, "neighbours": "6 O at 2.11 to 2.36 Å", "spin_on_each_atom": {"HSE06": 0.001, "DD-PBE0": 0.001, "r²SCAN": 0.002, "PBEsol": 0.003}, "spin_in_its_sphere_in_HSE06": {"p": 0.001}, "isotropic_a_MHz": {"HSE06": 11.3, "DD-PBE0": 11.0, "r²SCAN": 20.5, "PBEsol": 45.9}, "axial_b_MHz": {"HSE06": 1.19, "DD-PBE0": 1.2, "r²SCAN": 1.36, "PBEsol": 1.64}, "principal_values_in_HSE06_MHz": [13.7, 10.2, 9.94], "axis_of_b_in_HSE06": "-0.16 0.71 -0.69", "quadrupole_coupling_eQVzz/h_MHz": {"HSE06": 188, "DD-PBE0": 188, "r²SCAN": 178, "PBEsol": 179}, "η_in_HSE06": 0.91}, {"nucleus": "⁶⁷Zn", "count": 2, "place_Å": "0.00 -1.95 -2.71", "from_the_nearest_atom_with_the_most_spin_Å": 3.34, "neighbours": "4 O at 1.91 to 2.10 Å", "spin_on_each_atom": {"HSE06": 0.001, "DD-PBE0": 0.001, "r²SCAN": 0.001, "PBEsol": 0.001}, "isotropic_a_MHz": {"HSE06": 1.91, "DD-PBE0": 1.91, "r²SCAN": 2.4, "PBEsol": 1.2}, "axial_b_MHz": {"HSE06": 0.14, "DD-PBE0": 0.14, "r²SCAN": 0.13, "PBEsol": 0.13}, "principal_values_in_HSE06_MHz": [2.2, 1.81, 1.73], "axis_of_b_in_HSE06": "-0.05 0.69 0.72", "quadrupole_coupling_eQVzz/h_MHz": {"HSE06": 16.1, "DD-PBE0": 16.2, "r²SCAN": 15.9, "PBEsol": 15.7}, "η_in_HSE06": 0.48}], "agreement_between_methods": {"about": "Each is against HSE06. The overlap is 1 − Σ|s − s′|/Σ(|s| + |s′|) over all atoms, and is 1 where their spins are the same. The counts and the mean are over the shells above that have a principal value of 5 MHz or more in HSE06, and the mean is of the changes' sizes, in the principal value whose axis lies nearest to that of HSE06's largest. DD-PBE0 has nearly HSE06's share of exact exchange in this host, so their agreement is little test.", "DD-PBE0": {"overlap_of_the_atoms'_spins": 1.0, "shells_with_the_same_sign_of_a": "6 of 6", "same_strongest_shell": true, "mean_change_in_the_largest_principal_value_percent": 1}, "r²SCAN": {"overlap_of_the_atoms'_spins": 0.98, "shells_with_the_same_sign_of_a": "6 of 6", "same_strongest_shell": true, "mean_change_in_the_largest_principal_value_percent": 37}, "PBEsol": {"overlap_of_the_atoms'_spins": 0.93, "shells_with_the_same_sign_of_a": "6 of 6", "same_strongest_shell": true, "mean_change_in_the_largest_principal_value_percent": 85}}, "host_crystal": {"space_group": "P2/m", "primitive_cell_Å": ["6.6346 0.0248 0.0275", "-1.6479 2.8543 0.0000", "1.6985 0.9806 8.6074"], "supercell_matrix": [[-2, -3, 1], [0, 3, -1], [-1, -3, -1]], "nearest_image_Å": 13.2}, "run_times": ["a rough start in PBEsol or PBEsol+U, an HSE06 relaxation, and the couplings in HSE06 and then in the three other methods, in VASP (168 atoms): 11,603 s on 32 vCPUs (Intel Xeon)."]}